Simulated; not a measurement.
{"formula": "Ag3BiSe3", "space_group": "R-3", "property": "refractive index and optical absorption", "method": {"name": "r²SCAN with spin–orbit coupling, by independent particles, with the shift that would give HSE06's gap without the coupling, and without excitons, local fields or phonons", "program": "dft", "known_error": "In our tests it missed 15 measured gaps of compounds of Tl, Pb or Bi by 0.4 eV on average, mostly too low, and eight refractive indices were 4% too high."}, "notes": ["Each transition is smeared by 0.1 eV, which limits how well an onset is placed.", "The remaining notes are on the crystal's structure and ground state.", "r²SCAN+rVV10 puts Cu's and Ag's filled d levels too high, so such a compound's gap is typically 0.6 to 1.1 eV too narrow, and can close.", "With spin–orbit coupling a gap in r²SCAN+rVV10 is usually too narrow, so it needn't be nearer the real one than the gap without."], "structure": {"cell": {"a": 7.379, "c": 21.34}, "sites": [["Ag", "18f", 0.0136, 0.3681, 0.3679], ["Bi", "6c", 0, 0, 0.1676], ["Se", "18f", -0.0119, 0.333, 0.9066]], "relaxed_in": "r²SCAN+rVV10", "starting_structure": "a calculated one from the Alexandria database"}, "values": {"refractive_index_at_long_wavelengths": 4.01, "electronic_permittivity": 16.1, "refractive_index_at_589_nm": 3.59, "refractive_index_at_589_nm_by_polarisation": {"across c": 3.36, "along c": 4.07}, "birefringence_at_long_wavelengths": 0.17, "birefringence_at_589_nm": 0.716, "abbe_number": null, "onset_of_direct_absorption_at_1_per_μm_eV": 1.22, "onset_above_band_gap_eV": 0.1, "onset_of_direct_absorption_at_10_per_μm_eV": 1.35, "direct_absorption_at_589_nm_per_μm": 53, "efficiency_of_an_ideal_solar_cell_0.5_μm_thick_by_direct_absorption_percent": 29.5}, "ground_state": {"method": "r²SCAN+rVV10", "program": "dft", "energy_above_hull_meV_per_atom": 55, "magnetic_order": "none"}, "notes_on_the_results": {"notes": ["Every transition is moved up by 0.33 eV, which without the coupling would make the least direct gap 1.57 eV, as in HSE06. The coupling narrows r²SCAN's least direct gap by 0.36 eV, to 0.89 eV, which the shift makes 1.22 eV. It narrows r²SCAN's band gap by 0.34 eV, and the same change turns the 1.45 eV in HSE06 into 1.11 eV.", "Up to 8 eV, the mean ε₂, smoothed by 0.1 eV, has a peak of 23 at 1.8 eV.", "Light of 589 nm lies above the direct gap, so the index there is the real part of a complex one, which we haven't tested and which can change fast with the wavelength. The mean index doesn't rise from 656 nm to 486, where it is 4.33 and 3.44, so it has no Abbe number.", "Sunlight (AM1.5G) offers 43.9 mA/cm² above the band gap of 1.11 eV, of which a film 500 nm thick on a mirror, with no reflection at its front, absorbs 39.1 by direct transitions. With only the radiative loss of a perfect absorber with that gap, a film's efficiency would be 29.5%.", "Without the coupling, by the same functional and shift, absorption would reach 1 per μm at 1.58 eV, which is 0.13 eV above its band gap of 1.45 eV; at 589 nm the absorption would be 42 per μm and the index 5.24; a film's efficiency would be 27.5%.", "The remaining notes are on the crystal's structure and ground state.", "Another structure of this formula, one built by analogy in space group R3c, lies 9 meV per atom below the crystal."]}, "run_times": {"this_property": ["r²SCAN single point, 2 runs (14 atoms): 9 s (3×3×3 k-mesh) and 21 s (5×5×5 k-mesh) on 4 vCPUs (AMD EPYC).", "r²SCAN single point with band energies, 3 runs (14 atoms, 3×3×3 k-mesh): from 11 s (bands at 52 k-points) to 19 s (bands at 74 k-points) on 16 vCPUs (AMD EPYC), summing to 41 s.", "HSE06 single point with band energies (14 atoms, 4×4×4 k-mesh, bands at 6 k-points): 66 s on 16 vCPUs (AMD EPYC).", "r²SCAN+SOC single point with band energies (14 atoms, 3×3×3 k-mesh, with a search for the band edges over many further k-points): 16 s on 16 vCPUs (AMD EPYC).", "r²SCAN+SOC single point with independent-particle optics (14 atoms, 5×5×5 k-mesh, 10×10×10 k-mesh for the optics, 364 bands): 12 min on 16 vCPUs (AMD EPYC).", "r²SCAN single point with independent-particle optics (14 atoms, 5×5×5 k-mesh, 10×10×10 k-mesh for the optics, 182 bands): 62 s on 16 vCPUs (AMD EPYC).", "r²SCAN single point with independent-particle optics (14 atoms, 4×4×4 k-mesh, 182 bands, k·p interpolation between the k-points): 82 s on 4 vCPUs (AMD EPYC).", "Together these used 4.1 vCPU-hours."]}}